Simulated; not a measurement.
{"series": "The stacking fault on (1 1 0), with a shift of 1/4[1 -1 1] in C11b MoSi2, by normal strain", "what_changes": "the normal strain", "about": "These values are gathered from the members' own records, and the series may have further members that aren't given here. A pair of members is compared in the methods that have both. The methods disagree on it if two put it in opposite orders, each by more than any stated margin, and it's otherwise too close to tell if one is within that margin. Signs are counted likewise. A percentage is null where the mean size is within the margin. Agreement between methods doesn't show that they're right.", "quantities": [{"quantity": "the fault's energy, in mJ/m²", "methods_and_checks": [{"for": ["−3% of normal strain", "+3% of normal strain"], "about": "r²SCAN relaxed a member in the DFT code, with plane waves and PAW, and any other functional is a single point on that structure, scaled to its own volume but for HSE06 and TASK. The strain lies along the normal, with the plane's lattice held, and the crystal free to shear. Every functional's energy is at r²SCAN's constant normal stress, and counts the work done against that, which is most of the strain's effect, so their agreement on it says little. This method missed its check against measurements. On 15 faults in eight ordered metals the median error was 41% (57 mJ/m²), 13 were too high, seven of them twofold or more, and only 52 of 75 pairs were in the right order. The effect of strain or of carriers hasn't been checked against measurements."}, {"for": ["none"], "about": "r²SCAN relaxed a member in the DFT code, with plane waves and PAW, and any other functional is a single point on that structure, scaled to its own volume but for HSE06 and TASK. This method missed its check against measurements. On 15 faults in eight ordered metals the median error was 41% (57 mJ/m²), 13 were too high, seven of them twofold or more, and only 52 of 75 pairs were in the right order."}], "members": [{"member": "−3% of normal strain", "r2SCAN": 186.0, "PBEsol": 164.0, "RPBE": 149.0, "LDA": 164.0}, {"member": "none", "r2SCAN": 323.0, "PBEsol": 291.0, "RPBE": 284.0, "LDA": 293.0}, {"member": "+3% of normal strain", "r2SCAN": 407.0, "PBEsol": 366.0, "RPBE": 362.0, "LDA": 371.0}], "agreement": {"margin": 2.0, "all methods": {"on_each_member's_sign": {"agree": 3, "disagree": 0}, "on_each_pair's_order": {"agree": 3, "disagree": 0}}, "PBEsol against r2SCAN": {"on_each_member's_sign": {"agree": 3, "disagree": 0}, "on_each_pair's_order": {"agree": 3, "disagree": 0}, "mean_difference": -31.7, "mean_absolute_difference_as_percent_of_the_mean_size": 10.4, "mean_absolute_difference_in_changes_between_members_as_percent_of_their_mean_size": 8.6}, "RPBE against r2SCAN": {"on_each_member's_sign": {"agree": 3, "disagree": 0}, "on_each_pair's_order": {"agree": 3, "disagree": 0}, "mean_difference": -40.3, "mean_absolute_difference_as_percent_of_the_mean_size": 13.2, "mean_absolute_difference_in_changes_between_members_as_percent_of_their_mean_size": 3.6}, "LDA against r2SCAN": {"on_each_member's_sign": {"agree": 3, "disagree": 0}, "on_each_pair's_order": {"agree": 3, "disagree": 0}, "mean_difference": -29.3, "mean_absolute_difference_as_percent_of_the_mean_size": 9.6, "mean_absolute_difference_in_changes_between_members_as_percent_of_their_mean_size": 6.3}}}]}